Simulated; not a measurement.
{"formula": "K2SeBr6", "space_group": "Fm-3m", "property": "relaxed structure and formation energy", "method": {"name": "r²SCAN+rVV10", "program": "dft", "known_error": "On compounds with a large volume per atom in our tests, it missed measured formation enthalpies by 0.06 eV per atom and volumes by 1.7% on average. Its competing phases and elements may have used one too. Put on one zero, their energies agreed within 0.13 meV per atom in nine of ten, but about one magnetic run in fifty ended in another state."}, "notes": ["A learned potential took the relaxation's first steps, and DFT finished it. No distortion of lower symmetry was looked for, except any that an order of spins or orbitals brings, so the crystal may be unstable against one.", "The hull is built from a list of measured and predicted phases of these elements, in the same method. Most of those were relaxed by a learned potential and then loosely by DFT, which in a few left the potential's cell as it was.", "The formation energy is relative to bcc K, trigonal Se and solid Br₂.", "A real form can lie above another if it is made at high pressure or temperature. DFT can also misrank two forms, as r²SCAN puts rutile above anatase, and hcp Co above bcc.", "The gap of a halide in r²SCAN+rVV10 is typically 25 to 35% too narrow, by our tests."], "values": {"formation_energy_eV_per_atom": -1.009, "energy_above_hull_meV_per_atom": 8, "cohesive_energy_eV_per_atom": 2.5, "band_gap_eV": 1.77, "gap_is_direct": false, "least_direct_gap_eV": 2.19, "density_g_per_cm3": 3.81, "volume_Å3_per_atom": 30.86, "magnetic_order": "none", "dimensions_of_bonding": 3, "is_polar": false, "nearest_neighbours_Å": {"Se–Br": 2.57, "K–Br": 3.66}, "neighbours": {"K": "12 Br at 3.66 Å [KBr₁₂ cuboctahedron]", "Se": "6 Br at 2.57 Å [SeBr₆ octahedron]", "Br": "1 Se at 2.57 Å and 4 K at 3.66 Å"}, "lowest_mixture_of_other_formulas": [{"formula": "SeBr4", "space_group": "C2/c", "share_of_atoms": 0.556, "formation_energy_eV_per_atom": -0.154, "structure_is_by_analogy": true}, {"formula": "KBr", "space_group": "Fm-3m", "share_of_atoms": 0.444, "formation_energy_eV_per_atom": -1.979, "structure_is_from": "the Materials Project"}], "energy_above_that_mixture_meV_per_atom": -43}, "measured": ["Measured at an unlisted temperature: a = 10.363 Å (Zeitschrift für Kristallographie 84, 436, 1933; COD 1010627). Cells that old were often given in kX units, and so may be 0.2% too short. The relaxed volume is 0.2% smaller. In the measured cell, the relaxed fractional coordinates put every atom within 0.04 Å of its measured place.", "The measured bulk modulus is 16.7 GPa, by Brillouin scattering and ultrasound (quoted by Naceur et al., Scientific Reports, 2022).", "The measured elastic constants are C₁₁ = 23.2 GPa, C₁₂ = 13.5 GPa and C₄₄ = 9.3 GPa, by Brillouin scattering and ultrasound (quoted by Naceur et al., Scientific Reports, 2022).", "Measured: volume 30.91 Å³/atom (diffraction)."], "structure": {"cell": {"a": 10.357}, "sites": [["K", "8c", 0.25, 0.25, 0.25], ["Se", "4a", 0, 0, 0], ["Br", "24e", 0.2482, 0, 0]], "relaxed_in": "r²SCAN+rVV10", "before_relaxation": {"source": "a measured one from the Crystallography Open Database", "space_group": "Fm-3m", "cell": {"a": 10.363}, "sites": [["K", "8c", 0.25, 0.25, 0.25], ["Se", "4a", 0, 0, 0], ["Br", "24e", 0.245, 0, 0]]}}, "notes_on_the_results": {"notes": ["The crystal lies 8 meV per atom above another structure of this formula, one built by analogy with a form of K₂TeBr₆, in space group P2_1/c. That structure has a formation energy of −1.016 eV per atom and 30.8 Å³ per atom, and is listed with 18 atoms in its primitive cell. On its own mesh of k-points, that structure's gap is 2.2 eV in r²SCAN+rVV10.", "The relaxed crystal is itself among the listed phases, one from the Materials Project, and the Materials Project or the COD lists a sample in its space group.", "No moments survive from a start with parallel spins.", "The band gap is indirect, from Γ to L. The least direct gap lies at L."]}, "run_times": {"relaxation_and_ground_state": ["r²SCAN+rVV10 single point, 2 runs (9 atoms): 9 s (5×5×5 k-mesh) and 10 s (3×3×3 k-mesh, spin-polarised) on 4 vCPUs (AMD EPYC).", "r²SCAN+rVV10 relaxation (9 atoms, 3×3×3 k-mesh, 6 steps): 12 s on 4 vCPUs (AMD EPYC).", "r²SCAN+rVV10 single point with band energies, 2 runs (9 atoms, 4×4×4 k-mesh): 8 s (bands at 5 k-points) and 11 s (bands at 21 k-points) on 4 vCPUs (AMD EPYC).", "Together these used 3.3 vCPU-minutes."]}}